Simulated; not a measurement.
{"material": "NiAl(110) on TiSi(001) (FeB structure)", "family": "metal films on silicides and a germanide", "design": {"metal": "NiAl(110)", "substrate": "TiSi(001)"}, "interface": "NiAl(110) on TiSi(001) (FeB structure)", "metal_structure": "caesium chloride", "model": "A clean film on a clean face, at 0 K. It is strained to a common cell with at least six of its atoms to a layer, and never to a smaller one or a multiple of that, even where the two lattices match, so it usually meets the face at many different sites. The work of adhesion is the work to part them, or twice the metal's surface energy if that is less. The contact angle follows from it by the Young–Dupré equation.", "method": "r²SCAN+rVV10 with PAW at 450 eV, in the DFT code. The learned potential PET-MAD searched for the face's reconstruction and the film's placing, and DFT relaxed the lowest that it found, with the ceramic's lower half held and the film's outer layers rigid. There is no dipole correction. Each material's crystal and surface energy, and an insulator's band edges, were calculated once beforehand, and aren't among this design's timed runs.", "check_against_measurements": {"summary": "No measurement of wetting was found for these crystals, so the values are unchecked. On insulating oxides and halides, the same method's changes were 0.73 J/m² off, against 0.84 for predicting none.", "properties": {}}, "warnings": ["The film is perfectly ordered, and none of its elements is let gather at a face. Its contact angle is only formal."], "work_of_adhesion_J_per_m2": 2.86, "work_to_part_J_per_m2": 2.86, "work_to_part_before_sides_relax_J_per_m2": 3.61, "work_to_part_by_PET_MAD_J_per_m2": 2.39, "given_back_as_sides_relax_J_per_m2": {"film": 0.59, "ceramic": 0.16}, "contact_angle_degrees": 64, "metal_surface_energy_J_per_m2": 2.0, "ceramic_surface_energy_mean_of_both_faces_J_per_m2": 2.23, "first_layer_above_highest_ceramic_atom_angstrom": 1.78, "first_layer_to_nearest_ceramic_atom": {"Al–Ti": {"least_angstrom": 2.6, "mean_angstrom": 2.88, "film_atoms": 8, "film_atoms_near_the_least": 5, "near_means_within_angstrom": 0.35}, "Al–Si": {"least_angstrom": 2.46, "mean_angstrom": 2.75, "film_atoms": 8, "film_atoms_near_the_least": 6, "near_means_within_angstrom": 0.35}, "Ni–Ti": {"least_angstrom": 2.4, "mean_angstrom": 2.79, "film_atoms": 8, "film_atoms_near_the_least": 5, "near_means_within_angstrom": 0.35}, "Ni–Si": {"least_angstrom": 2.22, "mean_angstrom": 2.64, "film_atoms": 8, "film_atoms_near_the_least": 5, "near_means_within_angstrom": 0.35}}, "in_the_top_angstrom_of_a_cell_of_the_bare_face": "2 Si and 1 Ti", "area_angstrom2": 94.2, "film_principal_strains": [0.05, -0.0289], "angle_as_laid_between_film_shortest_in_plane_bond_and_face_shortest_repeat_degrees": 41.8, "k_mesh": [3, 3, 1], "crystals": ["TiSi is indexed in Pnma, with a = 6.490 Å, b = 3.627 Å, c = 4.982 Å, as DFT relaxed it. It started from the Materials Project's entry mp-7092, which PET-MAD relaxed first.", "NiAl is indexed in Pm-3m, with a = 2.857 Å, as DFT relaxed it. It started from the Crystallography Open Database's entry 9008802, which PET-MAD relaxed first."], "structure_relaxed_by_PET_MAD": {"cell_angstrom": [[-6.49, 7.255, 0.0], [-6.49, -7.255, 0.0], [0.0, 0.0, 27.63]], "elements": ["Ti", "Ti", "Ti", "Ti", "Si", "Si", "Si", "Si", "Si", "Si", "Si", "Si", "Ti", "Ti", "Ti", "Ti", "Ti", "Ti", "Ti", "Ti", "Si", "Si", "Si", "Si", "Si", "Si", "Si", "Si", "Ti", "Ti", "Ti", "Ti", "Ti", "Ti", "Ti", "Ti", "Si", "Si", "Si", "Si", "Si", "Si", "Si", "Si", "Ti", "Ti", "Ti", "Ti", "Ti", "Ti", "Ti", "Ti", "Si", "Si", "Si", "Si", "Si", "Si", "Si", "Si", "Ti", "Ti", "Ti", "Ti", "Al", "Al", "Al", "Al", "Al", "Al", "Al", "Al", "Ni", "Ni", "Ni", "Ni", "Ni", "Ni", "Ni", "Ni", "Al", "Al", "Al", "Al", "Al", "Al", "Al", "Al", "Ni", "Ni", "Ni", "Ni", "Ni", "Ni", "Ni", "Ni", "Al", "Al", "Al", "Al", "Al", "Al", "Al", "Al", "Ni", "Ni", "Ni", "Ni", "Ni", "Ni", "Ni", "Ni", "Al", "Al", "Al", "Al", "Al", "Al", "Al", "Al", "Ni", "Ni", "Ni", "Ni", "Ni", "Ni", "Ni", "Ni"], "positions_angstrom": [[-5.133, 4.536, 5.613], [-5.133, 0.908, 5.613], [-11.623, 0.908, 5.613], [-5.133, -2.719, 5.613], [-9.939, -0.906, 5.5], [-3.449, 2.722, 5.5], [-9.939, 2.722, 5.5], [-3.449, -0.906, 5.5], [-6.763, -0.906, 6.439], [-6.763, -4.533, 6.439], [-6.763, 2.721, 6.439], [-6.763, 6.349, 6.439], [-8.629, -2.72, 6.701], [-2.139, 0.908, 6.701], [-8.629, 0.908, 6.701], [-8.629, 4.535, 6.701], [-10.895, -0.906, 7.97], [-4.405, 2.721, 7.97], [-4.405, -4.534, 7.97], [-4.405, -0.906, 7.97], [-6.224, 4.534, 8.013], [-6.224, 0.907, 8.013], [-6.224, -6.348, 8.013], [-6.224, -2.72, 8.013], [-9.45, -2.72, 9.078], [-2.959, 0.907, 9.078], [-9.45, 0.907, 9.078], [-2.959, -2.72, 9.078], [-7.632, -0.907, 9.159], [-7.632, -4.534, 9.159], [-7.632, 2.721, 9.159], [-1.141, -0.907, 9.159], [-5.329, 4.539, 10.418], [-5.327, 0.892, 10.444], [-11.812, 0.917, 10.437], [-5.33, -2.728, 10.444], [-10.014, -0.906, 10.556], [-3.533, 2.716, 10.561], [-10.004, 2.721, 10.543], [-3.524, -0.908, 10.556], [-6.748, -0.903, 11.552], [-6.746, -4.544, 11.563], [-6.74, 2.691, 11.539], [-6.747, 6.38, 11.539], [-8.57, -2.73, 11.674], [-2.096, 0.904, 11.704], [-8.583, 0.903, 11.699], [-8.582, 4.534, 11.695], [-10.868, -0.857, 13.041], [-4.412, 2.651, 13.046], [-4.35, -4.543, 12.987], [-4.406, -0.911, 13.022], [-6.164, 4.546, 12.892], [-6.204, 0.884, 13.134], [-6.152, -6.336, 13.06], [-6.159, -2.733, 13.032], [-9.512, -2.768, 14.096], [-3.013, 0.885, 14.171], [-9.408, 0.963, 14.209], [-3.009, -2.71, 14.191], [-7.781, -0.956, 13.938], [-7.622, -4.518, 14.048], [-7.681, 2.812, 13.926], [-1.169, -0.919, 13.967], [-11.795, 4.013, 15.748], [-9.416, 10.31, 16.149], [-8.291, 7.593, 16.264], [-12.397, 6.667, 15.934], [-16.523, 6.018, 16.008], [-12.762, 9.54, 16.053], [-11.184, 1.312, 15.948], [-7.577, 4.699, 16.105], [-9.484, 2.952, 15.896], [-13.349, 2.223, 16.289], [-6.025, 6.664, 16.113], [-10.026, 5.833, 15.985], [-14.254, 4.834, 16.017], [-10.68, 8.345, 16.178], [-14.57, 7.791, 16.048], [-11.818, 11.748, 14.942], [-9.619, 4.38, 18.027], [-13.675, 3.58, 18.139], [-12.848, 0.757, 18.151], [-10.375, 7.089, 18.142], [-14.442, 6.282, 18.036], [-11.161, 9.856, 18.153], [-15.323, 8.967, 18.047], [-12.0, 12.497, 18.002], [-11.247, 2.624, 18.032], [-8.793, 8.977, 18.146], [-7.938, 6.108, 18.116], [-11.994, 5.304, 18.009], [-16.066, 4.483, 18.116], [-12.793, 8.079, 18.03], [-16.978, 7.155, 18.058], [-13.65, 10.718, 18.165], [-11.61, 3.96, 20.11], [-9.176, 10.308, 20.11], [-8.364, 7.588, 20.11], [-12.421, 6.681, 20.11], [-16.478, 5.774, 20.11], [-13.232, 9.402, 20.11], [-10.798, 1.24, 20.11], [-7.553, 4.867, 20.11], [-9.176, 3.054, 20.11], [-13.232, 2.147, 20.11], [-5.93, 6.681, 20.11], [-9.987, 5.774, 20.11], [-14.044, 4.867, 20.11], [-10.798, 8.495, 20.11], [-14.855, 7.588, 20.11], [-11.61, 11.215, 20.11], [-9.581, 4.414, 22.13], [-13.638, 3.507, 22.13], [-12.826, 0.787, 22.13], [-10.393, 7.134, 22.13], [-14.449, 6.228, 22.13], [-11.204, 9.855, 22.13], [-15.26, 8.948, 22.13], [-12.015, 12.576, 22.13], [-11.204, 2.6, 22.13], [-8.77, 8.948, 22.13], [-7.959, 6.228, 22.13], [-12.015, 5.321, 22.13], [-16.072, 4.414, 22.13], [-12.827, 8.041, 22.13], [-16.883, 7.134, 22.13], [-13.638, 10.762, 22.13]]}, "structure_relaxed_by_DFT": {"cell_angstrom": [[-6.49, 7.255, 0.0], [-6.49, -7.255, 0.0], [0.0, 0.0, 27.63]], "elements": ["Ti", "Ti", "Ti", "Ti", "Si", "Si", "Si", "Si", "Si", "Si", "Si", "Si", "Ti", "Ti", "Ti", "Ti", "Ti", "Ti", "Ti", "Ti", "Si", "Si", "Si", "Si", "Si", "Si", "Si", "Si", "Ti", "Ti", "Ti", "Ti", "Ti", "Ti", "Ti", "Ti", "Si", "Si", "Si", "Si", "Si", "Si", "Si", "Si", "Ti", "Ti", "Ti", "Ti", "Ti", "Ti", "Ti", "Ti", "Si", "Si", "Si", "Si", "Si", "Si", "Si", "Si", "Ti", "Ti", "Ti", "Ti", "Al", "Al", "Al", "Al", "Al", "Al", "Al", "Al", "Ni", "Ni", "Ni", "Ni", "Ni", "Ni", "Ni", "Ni", "Al", "Al", "Al", "Al", "Al", "Al", "Al", "Al", "Ni", "Ni", "Ni", "Ni", "Ni", "Ni", "Ni", "Ni", "Al", "Al", "Al", "Al", "Al", "Al", "Al", "Al", "Ni", "Ni", "Ni", "Ni", "Ni", "Ni", "Ni", "Ni", "Al", "Al", "Al", "Al", "Al", "Al", "Al", "Al", "Ni", "Ni", "Ni", "Ni", "Ni", "Ni", "Ni", "Ni"], "positions_angstrom": [[-5.133, 4.536, 5.613], [-5.133, 0.908, 5.613], [-11.623, 0.908, 5.613], [-5.133, -2.719, 5.613], [-9.939, -0.906, 5.5], [-3.449, 2.722, 5.5], [-9.939, 2.722, 5.5], [-3.449, -0.906, 5.5], [-6.763, -0.906, 6.439], [-6.763, -4.533, 6.439], [-6.763, 2.721, 6.439], [-6.763, 6.349, 6.439], [-8.629, -2.72, 6.701], [-2.139, 0.908, 6.701], [-8.629, 0.908, 6.701], [-8.629, 4.535, 6.701], [-10.895, -0.906, 7.97], [-4.405, 2.721, 7.97], [-4.405, -4.534, 7.97], [-4.405, -0.906, 7.97], [-6.224, 4.534, 8.013], [-6.224, 0.907, 8.013], [-6.224, -6.348, 8.013], [-6.224, -2.72, 8.013], [-9.45, -2.72, 9.078], [-2.959, 0.907, 9.078], [-9.45, 0.907, 9.078], [-2.959, -2.72, 9.078], [-7.632, -0.907, 9.159], [-7.632, -4.534, 9.159], [-7.632, 2.721, 9.159], [-1.141, -0.907, 9.159], [-5.322, 4.525, 10.426], [-5.333, 0.888, 10.441], [-11.823, 0.907, 10.441], [-5.336, -2.732, 10.446], [-10.01, -0.906, 10.568], [-3.519, 2.703, 10.565], [-10.008, 2.715, 10.55], [-3.517, -0.916, 10.554], [-6.751, -0.915, 11.547], [-6.751, -4.553, 11.559], [-6.726, 2.688, 11.54], [-6.738, 6.344, 11.539], [-8.581, -2.742, 11.658], [-2.098, 0.877, 11.716], [-8.576, 0.907, 11.694], [-8.586, 4.513, 11.688], [-10.87, -0.876, 13.029], [-4.392, 2.643, 13.016], [-4.368, -4.549, 12.98], [-4.417, -0.951, 12.962], [-6.169, 4.526, 12.943], [-6.199, 0.878, 13.113], [-6.171, -6.36, 13.032], [-6.2, -2.75, 13.051], [-9.501, -2.78, 14.1], [-3.08, 0.824, 14.205], [-9.433, 0.95, 14.2], [-3.01, -2.726, 14.188], [-7.788, -0.945, 13.945], [-7.642, -4.582, 14.071], [-7.7, 2.776, 13.935], [-1.187, -0.924, 13.976], [-11.787, 4.034, 15.731], [-9.415, 10.333, 16.167], [-8.296, 7.631, 16.26], [-12.418, 6.701, 15.931], [-16.54, 6.013, 15.996], [-12.842, 9.539, 16.105], [-11.202, 1.317, 15.94], [-7.597, 4.703, 16.108], [-9.481, 2.93, 15.878], [-13.363, 2.27, 16.307], [-6.05, 6.662, 16.088], [-10.037, 5.907, 15.911], [-14.246, 4.85, 16.033], [-10.714, 8.398, 16.204], [-14.622, 7.78, 16.058], [-11.792, 11.692, 14.989], [-9.632, 4.406, 17.986], [-13.676, 3.612, 18.139], [-12.846, 0.77, 18.132], [-10.375, 7.106, 18.124], [-14.457, 6.298, 18.024], [-11.174, 9.878, 18.144], [-15.32, 8.987, 18.034], [-12.005, 12.519, 17.979], [-11.247, 2.638, 18.019], [-8.79, 8.996, 18.15], [-7.941, 6.134, 18.105], [-11.991, 5.33, 17.973], [-16.071, 4.503, 18.117], [-12.802, 8.079, 18.04], [-16.976, 7.173, 18.051], [-13.666, 10.755, 18.179], [-11.615, 3.979, 20.094], [-9.182, 10.327, 20.094], [-8.37, 7.606, 20.094], [-12.427, 6.699, 20.094], [-16.483, 5.793, 20.094], [-13.238, 9.42, 20.094], [-10.804, 1.258, 20.094], [-7.559, 4.886, 20.094], [-9.182, 3.072, 20.094], [-13.238, 2.165, 20.094], [-5.936, 6.7, 20.094], [-9.993, 5.793, 20.094], [-14.049, 4.886, 20.094], [-10.804, 8.513, 20.094], [-14.861, 7.606, 20.094], [-11.615, 11.234, 20.094], [-9.587, 4.432, 22.114], [-13.644, 3.526, 22.114], [-12.832, 0.805, 22.114], [-10.398, 7.153, 22.114], [-14.455, 6.246, 22.114], [-11.21, 9.873, 22.114], [-15.266, 8.967, 22.114], [-12.021, 12.594, 22.114], [-11.21, 2.619, 22.114], [-8.776, 8.967, 22.114], [-7.965, 6.246, 22.114], [-12.021, 5.339, 22.114], [-16.078, 4.432, 22.114], [-12.832, 8.06, 22.114], [-16.889, 7.153, 22.114], [-13.644, 10.78, 22.114]]}, "run_times": ["search of a film's placings with PET-MAD (128 atoms): 143 s on 16 vCPUs (AMD EPYC).", "r²SCAN+rVV10 relaxation of a slab, 5 runs (64 to 128 atoms): 40 to 566 s each on 16 vCPUs (AMD EPYC)."]}